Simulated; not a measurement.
{"material": "F-43m BN(110) on monolayer HfS₂", "what": "A dielectric film's permittivity, and the inverse capacitance of its ideal interface, calculated in r²SCAN+rVV10", "check_against_measurements": "The interface capacitance from this method failed its check against measurements, so it is only an ideal, abrupt interface's and shouldn't be taken for a real device's. On six measured capacitors it did worse than guessing, being about 60 m²/F too low for two of amorphous Al₂O₃, for which sapphire stood in, and from 7 too low to 9 too high for the others. The permittivities were far better than guessing, but also missed the bars that were set beforehand: the static one through a few crystals with soft modes, and the electronic one narrowly.", "cell": {"method": "Both lattices are from r²SCAN+rVV10 in VASP, and the channel is strained to fit the film. This is the pair's smallest fit, whose faces needn't be those that would grow. The learned potential PET-MAD, with D3's dispersion, relaxed 32 placings and chose the endings and how the two lie, on a thicker channel that was then cut to one layer. r²SCAN+rVV10 in our DFT code then relaxed the stack to 0.01 eV/Å, within any symmetry that it nearly had, and with the channel's furthest plane of atoms held where that potential left it. The DFT runs have no spin. It wasn't searched for unstable modes, and nothing tests whether the two would react.", "film": {"bulk_lattice_lengths_A": [3.611, 3.611, 3.611], "atoms": 170, "thickness_between_outer_atoms_A": 20.4, "plane_at_the_interface_before_relaxing": "5 B and 5 N"}, "channel": {"bulk_lattice_lengths_A": [3.63, 3.63, 5.885], "atoms": 12, "thickness_between_outer_atoms_A": 2.9, "plane_at_the_interface_before_relaxing": "4 S", "strain_in_the_plane": "+1.5% and −0.5%"}, "shortest_distance_across": "3.29 Å, from the channel's S to the film's N"}, "warnings": ["The film meets the channel with a bare cut of its crystal, whose atoms lack neighbours. A real, passivated face may lie further off, and each Å of vacuum adds 11.3 m²/F."], "definitions": "The permittivity is along the film's normal. For a film of thickness t, 1/C per area is t/(ε ε₀) plus this one interface's inverse capacitance, and a capacitor's other interface adds its own. t counts from where the film would begin if all its atoms had the density of its middle, and each Å by which that plane is moved into the film adds 11.29/ε m²/F. A negative value only means that the film acts thinner than t. The added oxide thickness is the same quantity in Å of SiO₂. The channel's quantum capacitance is left out, and is a further term in series, which can be far larger. Here t counts from 2.49 Å above the channel's highest atom. Our DFT code's own output counts t from the input's dielectric_boundary, midway between the two sides, so it prints another value.", "with_relaxed_ions": {"method": "r²SCAN+rVV10, on 8×2 k-points with 0.026 eV of Fermi–Dirac smearing. A charged sheet over the film draws in 3×10¹² electrons per cm², and the values come from a straight line through the potential's change in the film. The ions relax in its field, at 0 K, with the film free along its normal and in shear but clamped in its plane. Constant forces cancel those that the first relaxation left.", "program": "Our DFT code (PAW, 500 eV)", "known_error": "The permittivity was a median of 4% from measurements at room temperature, on 39 crystals, but four of the five measured above 30 came out 18 to 110% too high. The inverse capacitance failed its check, and in trials on about 40 stacks a thicker film, a tighter relaxation or an electrode's finer k-mesh moved it by up to 0.8 m²/F, but for one that then fell into another structure.", "errors_from_the_lines_bend_and_any_leak_alone": {"permittivity": 0.03, "inverse_capacitance_m2_per_F": 0.07}, "static_permittivity": 7.14, "inverse_interface_capacitance_m2_per_F": 10.7, "added_oxide_thickness_A": 3.7}, "with_frozen_ions": {"method": "r²SCAN+rVV10, on 8×2 k-points with 0.026 eV of Fermi–Dirac smearing. A charged sheet over the film draws in 3×10¹² electrons per cm², and the values come from a straight line through the potential's change in the film. The ions are frozen.", "program": "Our DFT code (PAW, 500 eV)", "known_error": "The permittivity was 5% too high on average, against 36 measured crystals. This inverse capacitance wasn't compared with measurements. A k-mesh twice as fine moved it by up to 0.3 m²/F on ten electrodes. VASP repeated it within 0.5 on five of the six stacks that had a value in both codes.", "errors_from_the_lines_bend_and_any_leak_alone": {"permittivity": 0.02, "inverse_capacitance_m2_per_F": 0.1}, "electronic_permittivity": 4.47, "inverse_interface_capacitance_m2_per_F": 12.1, "added_oxide_thickness_A": 4.2}, "bulk_crystal": {"method": "The dielectric response of the film's bulk crystal in r²SCAN+rVV10, along the film's normal, at 0 K and in a fixed cell", "program": "our DFT code", "known_error": "Against measurements, the electronic value was 5% too high on average (41 crystals). The static one was a median of 5% off (43), but up to 60% too high where a mode is soft, and over three times too high in rutile.", "pressure_at_this_lattice_GPa": -1.2, "static_permittivity": 6.94, "electronic_permittivity": 4.47}, "structure": {"about": "As relaxed above. The first 170 atoms are the film's.", "cell_in_the_plane_A": [[0.0, 3.611], [-12.765, 0.0]], "symbols": "B N B N B N B N B N B N B N B N B N B N B N B N B N B N B N B N B N B N B N B N B N B N B N B N B N B N B N B N B N B N B N B N B N B N B N B N B N B N B N B N B N B N B N B N B N B N B N B N B N B N B N B N B N B N B N B N B N B N B N B N B N B N B N B N B N B N B N B N B N B N B N B N B N B N B N B N B N B N B N B N B N B N B N B N B N S Hf S S Hf S S Hf S S Hf S", "positions_A": "-10.22 3.74 32.20; -8.94 3.08 32.41; -8.94 2.11 31.19; -10.22 1.24 31.17; -10.22 3.92 29.85; -8.94 3.02 29.86; -8.94 2.12 28.59; -10.22 1.22 28.59; -10.22 3.93 27.31; -8.94 3.02 27.31; -8.94 2.12 26.04; -10.22 1.22 26.04; -10.22 3.93 24.76; -8.94 3.03 24.76; -8.94 2.12 23.49; -10.22 1.22 23.49; -10.22 0.32 22.21; -8.94 3.03 22.21; -8.94 2.12 20.94; -10.22 1.22 20.94; -10.22 3.93 19.66; -8.94 3.02 19.66; -8.94 2.12 18.39; -10.22 1.22 18.38; -10.22 0.32 17.11; -8.94 3.02 17.11; -8.94 2.12 15.83; -10.22 1.22 15.83; -10.22 3.92 14.57; -8.94 3.02 14.56; -8.94 2.11 13.23; -10.22 1.24 13.25; -10.22 3.74 12.22; -8.94 3.08 12.02; -7.67 3.74 32.20; -6.39 3.08 32.41; -6.39 2.11 31.19; -7.67 1.24 31.17; -7.67 3.92 29.85; -6.39 3.02 29.86; -6.39 2.12 28.59; -7.67 1.22 28.59; -7.67 3.93 27.31; -6.39 3.02 27.31; -6.39 2.12 26.04; -7.67 1.22 26.04; -7.67 3.93 24.76; -6.39 3.03 24.76; -6.39 2.12 23.49; -7.67 1.22 23.49; -7.67 0.32 22.21; -6.39 3.03 22.21; -6.39 2.12 20.94; -7.67 1.22 20.94; -7.67 3.93 19.66; -6.39 3.02 19.66; -6.39 2.12 18.39; -7.67 1.22 18.39; -7.67 0.32 17.11; -6.39 3.02 17.11; -6.39 2.12 15.83; -7.67 1.22 15.84; -7.67 3.92 14.58; -6.39 3.02 14.57; -6.39 2.11 13.23; -7.67 1.24 13.26; -7.67 3.74 12.22; -6.39 3.07 12.02; -5.11 3.74 32.20; -3.84 3.08 32.41; -3.84 2.11 31.19; -5.11 1.24 31.17; -5.11 3.92 29.85; -3.84 3.02 29.86; -3.84 2.12 28.59; -5.11 1.22 28.59; -5.11 3.93 27.31; -3.84 3.02 27.31; -3.84 2.12 26.04; -5.11 1.22 26.04; -5.11 3.93 24.76; -3.84 3.03 24.76; -3.84 2.12 23.49; -5.11 1.22 23.49; -5.11 0.32 22.21; -3.84 3.03 22.21; -3.84 2.12 20.94; -5.11 1.22 20.94; -5.11 3.93 19.66; -3.84 3.02 19.66; -3.84 2.12 18.39; -5.11 1.22 18.39; -5.11 0.32 17.11; -3.84 3.02 17.11; -3.84 2.12 15.83; -5.11 1.22 15.83; -5.11 3.92 14.58; -3.84 3.02 14.56; -3.84 2.11 13.23; -5.11 1.24 13.26; -5.12 3.74 12.22; -3.84 3.08 12.01; -2.56 3.74 32.20; -1.28 3.08 32.41; -1.28 2.11 31.19; -2.56 1.24 31.17; -2.56 3.92 29.85; -1.28 3.02 29.86; -1.28 2.12 28.59; -2.56 1.22 28.59; -2.56 3.93 27.31; -1.28 3.02 27.31; -1.28 2.12 26.04; -2.56 1.22 26.04; -2.56 3.93 24.76; -1.28 3.03 24.76; -1.28 2.12 23.49; -2.56 1.22 23.49; -2.56 0.32 22.21; -1.28 3.03 22.21; -1.28 2.12 20.94; -2.56 1.22 20.94; -2.56 3.93 19.66; -1.28 3.02 19.66; -1.28 2.12 18.38; -2.56 1.22 18.38; -2.56 0.32 17.11; -1.28 3.02 17.11; -1.28 2.12 15.83; -2.56 1.22 15.83; -2.56 3.92 14.57; -1.28 3.02 14.56; -1.28 2.11 13.22; -2.56 1.24 13.25; -2.56 3.74 12.22; -1.29 3.08 12.01; -0.01 3.74 32.20; -11.50 3.08 32.41; -11.50 2.11 31.19; -0.01 1.24 31.17; -12.77 3.92 29.85; -11.50 3.02 29.86; -11.50 2.12 28.59; -12.77 1.22 28.59; -0.01 3.93 27.31; -11.50 3.02 27.31; -11.50 2.12 26.04; -12.77 1.22 26.04; -12.77 3.93 24.76; -11.50 3.03 24.76; -11.50 2.12 23.49; -0.01 1.22 23.49; -12.77 0.32 22.21; -11.50 3.03 22.21; -11.50 2.12 20.94; -12.77 1.22 20.94; -0.01 3.93 19.66; -11.50 3.02 19.66; -11.50 2.12 18.38; -12.77 1.22 18.38; -12.77 0.32 17.11; -11.50 3.02 17.11; -11.50 2.12 15.83; -0.01 1.22 15.83; -12.77 3.92 14.57; -11.50 3.02 14.56; -11.50 2.11 13.23; -12.77 1.23 13.25; -0.01 3.74 12.21; -11.49 3.08 12.01; -10.60 0.37 6.02; -11.66 2.18 7.46; -9.54 2.17 8.87; -7.40 2.18 6.00; -8.47 0.37 7.43; -6.35 0.38 8.86; -4.20 0.38 6.00; -5.27 2.18 7.43; -3.16 2.17 8.86; -1.00 2.18 6.01; -2.09 0.37 7.43; -12.74 0.38 8.89"}, "run_times": ["structure search with the learned potential PET-MAD and D3 (194 atoms): 858 s on 16 vCPUs (AMD EPYC).", "r²SCAN+rVV10 relaxation of the stack in our DFT code (182 atoms): 177 s on 32 vCPUs (AMD EPYC).", "r²SCAN+rVV10 gating of the stack with frozen ions in our DFT code (182 atoms): 419 s on 16 vCPUs (AMD EPYC).", "r²SCAN+rVV10 gating of the stack with relaxed ions in our DFT code (182 atoms): 1,527 s on 32 vCPUs (AMD EPYC).", "r²SCAN+rVV10 dielectric response of the bulk crystal in our DFT code (2 atoms): 13 s on 16 vCPUs (AMD EPYC)."]}